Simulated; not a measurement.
{"formula": "La4Bi2N", "space_group": "I4/mmm", "property": "optical response and colour of a metal", "method": {"name": "r²SCAN+rVV10", "program": "dft", "known_error": "In our tests on 21 metals, its reflectance near 633 nm missed the measured one by 4 percentage points in the median, but by 19 to 28 in copper, TiN and AuAl₂, and in an earlier test by 38 in VN."}, "notes": ["The spectrum is that of independent particles, without local fields or spin–orbit coupling. The free electrons' damping isn't calculated, but taken as 0.1 eV. The transitions between bands are smeared by 0.1 eV, and their lifetimes, which would smooth peaks and dips, are left out.", "A reflectance is a flat surface's at normal incidence, and the colour is that of its mirror reflection in daylight. They and ε are means over polarisations. The film is free-standing and has that mean ε, and the sunlight is AM1.5G. The sphere is far smaller than the wavelength, and a value for a range is a mean over photon energy.", "These are the figures of the magnetic order that is given, and can change much with that order. The plasma energy and colour can be far off if the moments are false. r²SCAN+rVV10 misplaces the f levels of La, so the transitions from or to them are unreliable.", "The lowest plasmon is taken as the first energy at which ε₁ rises through zero with an ε₂ under 2, or under 5 if that zero is sharp. The strongest peak of energy loss can lie far higher. Over 8 eV ε₁ often grazes zero, so the plasmon can be many eV wide, and another zero could have counted. Its energy hasn't been tested against measurement."], "caution": "The crystal's structure or ground state is in some doubt; see the notes after the results.", "structure": {"cell": {"a": 4.947, "c": 17.246}, "sites": [["La", "4c", 0, 0.5, 0], ["La", "4e", 0, 0, 0.1637], ["Bi", "4e", 0, 0, 0.3572], ["N", "2a", 0, 0, 0]], "relaxed_in": "r²SCAN+rVV10", "starting_structure": "a calculated one from the Alexandria database"}, "values": {"unscreened_plasma_energy_of_free_electrons_eV": 2.78, "least_unscreened_plasma_energy_over_polarisations_eV": 2.23, "polarisation_of_plasmon_and_onset": "across c", "lowest_plasmon_eV": 10.88, "interband_onset_eV": null, "reflectance_percent": {"450 nm": 33, "550 nm": 35, "633 nm": 33, "650 nm": 32}, "permittivity_at_633_nm": {"ε1": 7.1, "ε2": 8.2}, "interband_ε2": {"0.5 eV": 32, "0.75 eV": 21, "1 eV": 13, "1.25 eV": 9.7, "1.5 eV": 6.4, "2 eV": 8.4, "3 eV": 9.0, "5 eV": 9.7}, "colour_CIELAB": {"L*": 65, "a*": -2, "b*": 1, "C*": 3}, "sunlight_absorbed_by_an_opaque_piece_percent": 59, "daylight_through_a_10_nm_film_percent": 43, "width_of_hyperbolic_range_eV": 0.0, "absorption_of_a_small_sphere_in_water_um2_per_um3": {"400 to 700 nm": 13, "700 to 1350 nm": 11}, "mean_interband_ε2_from_800_to_2500_nm": 15}, "ground_state": {"method": "r²SCAN+rVV10", "program": "dft", "energy_above_hull_meV_per_atom": 71, "magnetic_order": "ferromagnetic", "kind_of_order_is_decided_in_this_method": false}, "notes_on_the_results": {"notes": ["The free electrons' plasma energy is 2.78 eV (3.0 across c and 2.2 along c). The plasmon is given for light polarised across c, where the crystal conducts best. That polarisation's ε₁ first rises through zero at 1.46 eV, but with an ε₂ of 5.8 that is too damped to count as a plasmon. The lowest zero that is sharp, or has little loss, is the plasmon at 10.88 eV.", "Up to 8 eV, the mean ε₂ of the transitions between bands has a local peak of 13 at 3.6 eV. For light polarised across c, the ε₂ of the transitions between bands is already over 1 at 0.3 eV, the lowest energy that is looked at, so no onset is given. A clear window, in which it stays under 1 just above the plasmon, is looked for only where the plasmon lies under 5 eV.", "At 633 nm, depending on the polarisation, it reflects 32% across c and 35% along c, a contrast of 3 points.", "Between 0.5 and 5 eV, a small sphere of it in water absorbs with its most prominent peak at 1.43 eV, where its cross-section for each volume is 17 μm² per μm³ and ε is −0.80 + 6.2i for the polarisation that absorbs most. By 5 eV that cross-section has risen further, to 52. The sphere's plasmon needs ε₁ near −3.5 and a small ε₂.", "From 0.90 eV to 1.46 eV, ε₁ is negative for one polarisation and positive for another, and that is the widest of several such stretches. But to count as hyperbolic it has to be larger in size than ε₂ in both, and no such range is 0.05 eV wide. Within that stretch it comes nearest at 1.20 eV, where ε is −3.6 + 9.9i across c and 3.8 + 11i along c.", "The remaining notes are on the crystal's structure and ground state.", "DFT often gives a metal weak moments that the real one lacks, so this one's may not be real."]}, "run_times": {"this_property": ["r²SCAN+rVV10 single point with independent-particle optics (7 atoms, 392 k-points, 196-point k-mesh for the optics, 150 bands, k·p interpolation between the k-points, spin-polarised): 47 s on 16 vCPUs (AMD EPYC)."]}}